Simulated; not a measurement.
{"formula": "InTa(PO4)2", "space_group": "C2/m", "property": "spin–orbit splittings at the band edges", "method": {"name": "r²SCAN with spin–orbit coupling", "program": "dft", "known_error": "In our tests on 11 semiconductors with no atom heavier than tellurium, r²SCAN's split-off energies were typically 5% under the measured ones (in Carrier and Wei, arXiv:cond-mat/0403409), while its gaps are usually too narrow, and its spin splittings have had only one test against measurement (Sakano et al., arXiv:1205.3005)."}, "notes": ["The bands, and so the gap, were made self-consistent with spin–orbit coupling, with no atom moved.", "The crystal has an inversion, which with time reversal keeps every level twofold, so no band's spins are split.", "Coordinates of k are in the reciprocal axes of the conventional cell.", "The remaining notes are on the crystal's structure and ground state.", "The gap in r²SCAN is typically 20 to 30% too narrow, by our tests."], "structure": {"cell": {"a": 8.621, "b": 5.242, "c": 8.384, "beta": 91.5}, "sites": [["In", "2a", 0, 0, 0], ["Ta", "2c", 0, 0, 0.5], ["P", "4i", 0.3518, 0, 0.7034], ["O", "4i", 0.2127, 0, 0.581], ["O", "4i", 0.3064, 0, 0.8722], ["O", "8j", 0.0491, 0.2633, 0.3411]], "relaxed_in": "r²SCAN", "starting_structure": "a calculated one from the Alexandria database"}, "values": {"r²SCAN_gap_without_the_coupling_eV": 2.87, "r²SCAN_gap_with_the_coupling_eV": 2.8, "valence_top_at": "near k = (1, 0.11, −0.5)", "conduction_bottom_at": "zone-boundary point k = (0, 0, 0.5)", "valence_spin_splitting_meV": 0, "valence_spin_splitting_coefficient_α_eV_Å": 0, "conduction_spin_splitting_meV": 0, "conduction_spin_splitting_coefficient_α_eV_Å": 0}, "ground_state": {"method": "r²SCAN", "program": "dft", "energy_above_hull_meV_per_atom": 76, "magnetic_order": "none"}, "notes_on_the_results": {"notes": ["Without the coupling, neither edge is a threefold level that lies clear of the other bands, so no split-off energy is given."]}, "run_times": {"this_property": ["r²SCAN+SOC single point with band energies (12 atoms, 48 k-points, with a search for the band edges over many further k-points): 13 s on 16 vCPUs (AMD EPYC)."]}}